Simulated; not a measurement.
{"formula": "InTe", "space_group": "R3m", "property": "large polarons", "method": {"name": "r²SCAN+rVV10, by Fröhlich's model and Feynman's solution of it, from the band masses, the Born charges and the vibrations at Γ, with the response to a field in r²SCAN", "program": "dft", "known_error": "In our tests on six simple semiconductors and halides, the electrons' coupling lay within 20% of the value that follows from measurements in five (listed by Devreese, arXiv:cond-mat/0004497) and was half of it in CuCl (whose measured phonon we took from memory), and holes, edges of d or f bands and compounds of Pb, Bi or Po weren't tested."}, "notes": ["Spin–orbit coupling is left out. Where an edge is made of the levels of In or Te, other than s levels, it can change that carrier's mass severalfold, and the other values change with the mass.", "Masses are in electron masses, at the polar phonons' energy from each band edge, and α is the Fröhlich coupling. The model leaves out short-range forces, which can trap a carrier whatever its α.", "Here k is in the reciprocal vectors of the cell that is given.", "The remaining notes are on the crystal's structure and ground state.", "Without spin–orbit coupling, a narrow gap in r²SCAN+rVV10 of a compound of Sb, Te, Hg or Tl can be too wide as well as too narrow."], "caution": "Some of these results are doubtful; see the notes after them.", "values": {"electron_frohlich_coupling": null, "electron_polaron_binding_meV": null, "electron_polaron_mass_m_e": null, "hole_frohlich_coupling": 0.361, "hole_polaron_binding_meV": 7.4, "hole_polaron_mass_m_e": 0.21, "mean_longitudinal_polar_phonon_meV": 20}, "structure": {"cell": {"a": 4.312, "c": 26.659}, "sites": [["In", "3a", 0, 0, 0], ["In", "3a", 0, 0, 0.1042], ["Te", "3a", 0, 0, 0.2816], ["Te", "3a", 0, 0, 0.4894]], "relaxed_in": "r²SCAN+rVV10", "starting_structure": "a calculated one from the Open Quantum Materials Database"}, "ground_state": {"method": "r²SCAN+rVV10", "program": "dft", "energy_above_hull_meV_per_atom": 0, "magnetic_order": "none"}, "notes_on_the_results": {"notes": ["ε∞ is 8.56 and ε₀ is 10.7, and 1/ε∞ − 1/ε₀, as a mean over directions, is 0.0228. The longitudinal polar modes that screen most lie at about 20 meV.", "Electrons, at the zone-boundary point k = (0, 0.5, 1): the conductivity mass is 0.26, and α uses ⟨√m⟩² = 0.29. Summed over the polar modes, α is 0.32, and with a mean phonon of 20 meV the length √(ħ/2mω) is 25.7 Å. The polaron is bound by 6.5 meV, and its mass is 0.28. By direction and band, the masses run from about 0.20 to 0.74 or more, so one mass stands for them only roughly. None of these numbers for the electrons counts as a value, since in r²SCAN+rVV10 another valley at the zone-boundary point k = (0, 0, 1.5), or a flat stretch of the band, lies within 0.05 eV of their edge, and the model leaves that out.", "Holes, at the zone-boundary point k = (0, 0, 1.5): the conductivity mass is 0.19, and α uses ⟨√m⟩² = 0.31. Summed over the polar modes, α is 0.36, and with a mean phonon of 20 meV the length √(ħ/2mω) is 24.5 Å. The polaron is bound by 7.4 meV, and its mass is 0.21. With the band's anisotropy, the coupling is taken to add to the polaron's mass as α = 0.53 would in a round band. By direction and band, the masses run from about 0.069 to 1.0 or more, so one mass stands for them only roughly.", "With so narrow a calculated gap, ε∞ and a light band's mass can be far off, and the polarons' values with them."]}, "run_times": {"this_property": ["r²SCAN+rVV10 finite-difference Γ-point phonons with their ground state (4 atoms, 338 k-points): 25 s on 16 vCPUs (AMD EPYC).", "r²SCAN DFPT permittivity and Born charges with their ground state (4 atoms, 338 k-points, further k-points of its own for the field's response): 33 s on 16 vCPUs (AMD EPYC).", "r²SCAN+rVV10 single point with band energies, 4 runs (4 atoms, 196 k-points): from 7 s (bands at 3 k-points) to 16 s (bands at 98 k-points) on 4 vCPUs (AMD EPYC), summing to 43 s.", "Together these used 18 vCPU-minutes."]}}